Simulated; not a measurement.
{"formula": "CdSiP2", "space_group": "I-42d", "property": "phonon-limited carrier mobility", "of": {"carriers": "electrons"}, "method": {"name": "Iterated Boltzmann equation with all phonons and electron–phonon matrix elements in PBEsol at the structure given, dipoles and quadrupoles included, on bands that our own script fitted to HSE06's, with spin–orbit coupling in the bands but not in the permittivities", "program": "ABINIT 10.8.3, and our DFT code for HSE06's bands", "known_error": "It leaves out defects, dopants and two-phonon scattering, and in our tests on ten mobilities it gave 0.7 to 3.2 times the measured value, and typically 1.7 times."}, "notes": ["The conductivity mass is the harmonic mean over three axes.", "Values without an axis are means over directions.", "The acoustic phonons' share is that of the resistivity's mean over directions, on the coarser mesh of wavevectors.", "The remaining notes are on the crystal's structure and ground state.", "The gap in r²SCAN is typically 20 to 30% too narrow, by our tests."], "caution": "Some of these results are doubtful; see the notes after them.", "structure": {"cell": {"a": 5.696, "c": 10.476}, "sites": [["Cd", "4a", 0, 0, 0], ["Si", "4b", 0, 0, 0.5], ["P", "8d", 0.2963, 0.25, 0.125]], "relaxed_in": "r²SCAN", "starting_structure": "a calculated one from the Open Quantum Materials Database"}, "values": {"drift_mobility_300K_cm2_per_V_s": 520, "drift_mobility_by_axis_300K_cm2_per_V_s": {"a": 600, "c": 360}, "weighted_mobility_300K_cm2_per_V_s": 110, "diffusion_coefficient_300K_cm2_per_s": 13, "momentum_relaxation_time_300K_fs": 100, "acoustic_branches_share_of_resistance_to_nearest_5_percent": 20, "conductivity_mass_300K_in_electron_masses": 0.36, "conductivity_mass_by_axis_300K_in_electron_masses": {"a": 0.3, "c": 0.6}, "density_of_states_mass_of_all_valleys_300K_in_electron_masses": 0.36, "effective_density_of_states_300K_1e19_per_cm3": 0.54, "modelled_seebeck_coefficient_at_1e18_per_cm3_300K_microvolt_per_K": -320, "modelled_highest_power_factor_300K_microwatt_per_cm_K2": 14, "electronic_permittivity": 9.5, "static_permittivity": 12.0, "highest_phonon_energy_meV": 62}, "ground_state": {"method": "r²SCAN", "program": "our DFT code", "energy_above_hull_meV_per_atom": 0, "magnetic_order": "none"}, "notes_on_the_results": {"notes": ["The electrons lie in one valley at Γ. The band's next minimum is 0.28 eV further from the gap, in four valleys near k = (0.21, 0, 1) in the cell's reciprocal vectors. The valleys' places and number are PBEsol's.", "The permittivities are PBEsol's, with its gap widened by 0.76 eV, as much as HSE06 widens it between PBEsol's edges. 1/ε∞ − 1/ε₀, together with the polar phonons' energy, sets how strongly those of long wavelength scatter. At shorter wavelengths the scattering keeps more of PBEsol's own screening.", "The Seebeck coefficient and the power factor are from a model with these carriers alone, in which the conductivity is a power of the energy, fitted to the Boltzmann equation's solution. The power factor is the highest within the doping that the model covers, at about 7 × 10¹⁸ per cm³. The model leaves out scattering by dopants, screening by their carriers, and phonon drag. In our tests on 19 samples of seven crystals, within the doping that it covers, it gave 0.3 to 1.4 times the measured Seebeck coefficients, and typically 0.8 times. It gave 1.2 to 6 times four measured power factors. With a third as many wavevectors the power factor is 8% higher.", "With PBEsol's own bands (conductivity mass 0.38 mₑ) and electronic permittivity (11.1), the mobility would be about 1.1 times as high. With a third as many wavevectors for the carriers, the mobility is 13% higher, so a finer mesh would probably lower it further. That is for the mean. The coarser mesh gives 680 in the basal plane and 400 along c."]}, "run_times": {"this_property": ["ABINIT, PBEsol search for band valleys with its ground state (8 atoms, bands with spin–orbit coupling): 34 min on 32 vCPUs (AMD EPYC).", "ABINIT, PBEsol DFPT electron–phonon coupling with its ground state and iterative Boltzmann mobilities (8 atoms, 3×3×3 q-mesh, k-meshes up to 48×48×48 near the band edge, bands with spin–orbit coupling): 74 min on 60 vCPUs (Intel Xeon)."]}}